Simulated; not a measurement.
{"formula": "AgNbO3", "space_group": "Pbcm", "property": "the gap in a hybrid whose exact exchange follows the crystal's screening at every distance", "method": {"name": "a range-separated dielectric-dependent hybrid, starting from the crystal as relaxed in r²SCAN", "program": "dft", "run_in": "DD-RSH-CAM with spin–orbit coupling", "in_general": "DD-RSH-CAM (Chen et al., 2018, Phys. Rev. Materials 2, 073803) has full exact exchange at short range, and at long range a share 1/ε∞, by r²SCAN. Elements beyond Ni bring spin–orbit coupling, except beside some lanthanides. Zero-point motion is omitted. On 37 semiconductors without O or Cu, at measured cells, its mean error was 0.16 eV, and plain HSE06's 0.22. Many oxides' gaps are 0.5 to 1 eV too wide. The DFT code gives the permittivity, the screening and the levels. Our own scripts fit the range, and find the band edges, taking levels between the k-mesh's points from a like hybrid of shorter range.", "caveats": ["Where a band edge is made of d levels whose shell isn't full, DD-RSH-CAM's gap can be far too wide: by 1 to 3 eV in the monoxides from MnO to NiO (Liu et al., 2020, J. Phys.: Condens. Matter 32, 015502). In our tests it is 0.7 eV too wide in TiO₂, whose shell is empty, and in LiCoO₂, whose cobalt has no moment, it is 6.5 eV where HSE06 gives 4.2."]}, "notes": ["The DFT code calculated the crystal as relaxed in r²SCAN, with no atom moved, and made its orbitals self-consistent in the dielectric-dependent hybrid DD-RSH-CAM. Here its share of exact exchange falls from 100% at short range to 16.4% at long range, and the rest is PBE's. The share is half way down when two electrons are 0.33 Å apart.", "Where a band edge is made of d levels whose shell isn't full, DD-RSH-CAM's gap can be far too wide: by 1 to 3 eV in the monoxides from MnO to NiO (Liu et al., 2020, J. Phys.: Condens. Matter 32, 015502). In our tests it is 0.7 eV too wide in TiO₂, whose shell is empty, and in LiCoO₂, whose cobalt has no moment, it is 6.5 eV where HSE06 gives 4.2."], "values": {"band_gap_by_DD-RSH-CAM_in_eV": 3.91, "excess_of_the_least_direct_gap_over_the_band_gap_by_DD-RSH-CAM_in_eV": 0.04, "electronic_permittivity_by_r²SCAN": 6.12, "inverse_range_of_the_screening_in_Å⁻¹": 1.44}, "structure": {"cell": {"a": 5.575, "b": 5.639, "c": 15.579}, "sites": [["Ag", "4c", 0.2414, 0.25, 0], ["Ag", "4d", 0.2377, 0.2201, 0.25], ["Nb", "8e", 0.2565, 0.7182, 0.125], ["O", "4c", 0.8088, 0.25, 0], ["O", "4d", 0.3052, 0.7714, 0.25], ["O", "8e", 0.0415, 0.034, 0.6398], ["O", "8e", 0.461, 0.0413, 0.1102]], "relaxed_in": "r²SCAN", "starting_structure": "a measured one from the Crystallography Open Database"}, "notes_on_the_results": {"notes": ["The share at long range is the inverse of the electronic permittivity, which by perturbation theory in r²SCAN is 6.12, the mean of the principal values 5.70, 6.12 and 6.52.", "The inverse range, μ = 1.44 Å⁻¹, is fitted to the screening, as calculated at 2058 wavevectors in the random-phase approximation on r²SCAN's bands.", "Band gap in DD-RSH-CAM, with spin–orbit coupling: 3.91 eV, indirect, from Γ to the zone-boundary point k = (0.5, 0.5, 0). The least direct gap is 3.95 eV, at Γ. Without the coupling the band gap is 3.95 eV. The change that the coupling makes was found on a coarser k-mesh. Here k is in the reciprocal axes of the conventional cell."]}, "run_times": {"this_calculation": ["r²SCAN DFPT permittivity and Born charges with their ground state (40 atoms, 32 k-points, further k-points of its own for the field's response): 1.7 min on 16 vCPUs (Intel Xeon).", "RPA@r²SCAN dielectric matrix at one q-point with its ground state (40 atoms, 2 k-points, 2,043 empty bands, 150 eV screening cutoff): 3.9 min on 16 vCPUs (Intel Xeon).", "DD-RSH-CAM single point, 2 runs (40 atoms): 82 s (12 k-points) and 3.5 min (18 k-points) on 16 vCPUs.", "DD-RSH-CAM's screened stand-in single point with band energies, 2 runs (40 atoms, bands at 11 k-points): 5.4 min (12 k-points) and 8.6 min (18 k-points) on 16 vCPUs (AMD EPYC).", "r²SCAN+SOC single point with band energies (40 atoms, 12 k-points, with a search for the band edges over many further k-points): 68 s on 16 vCPUs (Intel Xeon).", "DD-RSH-CAM+SOC single point (40 atoms, 12 k-points): 17 min on 32 vCPUs (AMD EPYC).", "DD-RSH-CAM's screened stand-in+SOC single point with band energies (40 atoms, 12 k-points, bands at 4 k-points): 16 min on 32 vCPUs (AMD EPYC).", "Together these used 25 vCPU-hours."]}}